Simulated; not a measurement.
{"formula": "V2Fe3Al", "space_group": "Cmmm", "property": "altermagnetism and spin splitting", "method": {"name": "r²SCAN", "program": "dft", "known_error": "Its classing of a given order agreed with a second analysis for all 137 antiferromagnets in our tests, so it is as sure as the calculated order and structure."}, "notes": ["The remaining notes are on the crystal's structure and ground state.", "r²SCAN puts the magnetic metals Cr, Fe and Co too low in energy beside many of their compounds, so one that has been made can seem unstable, most of all where that element is among its competing phases.", "r²SCAN can give a metal moments that are too large, or that the real one lacks, and can choose the wrong order."], "values": {"is_altermagnet": false, "largest_spin_moment_within_a_sphere_μB": 1.8}, "structure": {"cell": {"a": 4.127, "b": 12.239, "c": 2.845}, "sites": [["V", "4i", 0, 0.3362, 0], ["Fe", "2c", 0.5, 0, 0.5], ["Fe", "4j", 0, 0.1728, 0.5], ["Al", "2a", 0, 0, 0]], "relaxed_in": "r²SCAN", "starting_structure": "a calculated one from the Alexandria database"}, "ground_state": {"method": "r²SCAN", "program": "dft", "energy_above_hull_meV_per_atom": 86, "magnetic_order": "antiferromagnetic"}, "notes_on_the_results": {"notes": ["In the calculated order, spins are parallel out to 2.80 Å, and opposed in all of the Fe1–Fe1 pairs at 2.84 Å and in all of the Fe2–Fe2 pairs at 2.84 Å. An element's sites are numbered as they come in the structure. The real crystal's pattern can be another.", "It isn't an altermagnet, since a translation takes one spin's atoms to the other's, which makes the two spins' bands the same at every k-point. None of the orders that were searched is one."]}}